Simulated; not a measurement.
{"subject": "Diffusion of one Co adatom on one layer of pseudomorphic Ag on Mo(110)", "series": ["Adatoms on one layer of pseudomorphic Ag on Mo(110), in which the adatom changes", "Co adatoms on Mo(110), with a pseudomorphic cap beneath them, in which the cap changes"], "substrate": "The cell has Ag₁₆Mo₄₈ and one adatom, in 10.89 × 10.89 Å at 109°, and is 22.2 Å high. It was cut from the bcc crystal (a = 3.143 Å in r²SCAN+rVV10), with close-packed rows along x, and its lowest 32 atoms are held. The added element's arrangement is a chosen model, begun on the sites that continue the metal's own stacking, and wasn't compared with others, such as mixed, clustered or misfitted ones. The clean slab was relaxed in each semilocal method, also from one random shake, after which it distorted by up to 0.29 Å in PBEsol (which lowers the cell by 0.04 eV). Each method keeps its own lowest structure, and the others' began from r²SCAN+rVV10's. No other reconstruction was tried, whatever the real face does.", "method": {"r²SCAN+rVV10": "Plane-wave PAW in the DFT code, with a cutoff of 510 eV (the middle of a smooth one), 3 × 3 k-points centred on Γ, Gaussian smearing of 0.15 eV extrapolated to zero, and a dipole correction. Spin is collinear, with a free moment. Each site and saddle is converged to 0.03 eV/Å on DFT's own forces, and each saddle's DFT curvature along its path is negative or nearly zero, unless a doubt says otherwise. Forces had an SCF tolerance of 1e-6 eV an atom, which is looser than the default. Each energy had the default, and the program's search for lower electronic states.", "PBEsol": "Converged in the same way at its own lattice constant (-0.4%), with a cutoff of 420 eV. Its points began at r²SCAN+rVV10's, and it had no search of its own for other sites or paths.", "RPBE": "Converged in the same way at its own lattice constant (+1.0%), with a cutoff of 420 eV. Its points began at r²SCAN+rVV10's, and it had no search of its own for other sites or paths.", "search": "The learned potential PET-OMat-S v1.0.0, corrected to this case's 20 r²SCAN+rVV10 points, proposed the structures. From 6 unlike places it found 1 site and traced 3 paths between sites, and 6 exchanges with one surface atom, of which DFT followed the lowest if it came within about 0.6 eV of the hops. Every energy here is DFT's, but which sites a saddle joins, and the stability of each point in other directions, rest on that corrected potential.", "left_out": "The energies have no zero-point or thermal part, and no spin–orbit coupling. The cell is neutral, and the surface has no defects but those named."}, "known_errors": ["No measurement on a strained, capped, alloyed or partly covered metal was compared. Against 87 measured barriers on flat faces, mostly of metals, r²SCAN+rVV10's median error is 26% (0.08 eV), more often too high than too low, which misses our mark of 20%. Between cases that share an adatom or a substrate and differ by over 0.1 eV, it has the right order in 169 of 186 pairs, with a mean error of 47% of the mean difference. The measurements have errors too, and those of different laboratories sometimes differ severalfold. On the 67 that all three have, the median errors are 25% in r²SCAN+rVV10, 26% in PBEsol and 19% in RPBE.", "Against 26 measured adsorption energies of metal atoms, nearly all on metals, r²SCAN+rVV10's median error is 26% (0.53 eV; always guessing the measured median gives 15%), and it binds too strongly in 21. That misses our mark of 10%.", "A harder search from other starts, begun on another potential, was made for 24 random cases of this sort. It changed none of 31 barriers by over 0.03 eV, and 2 more had a value in only one of the searches. Rearranged structures are only met by chance, and it met one over 0.1 eV below the usual search's lowest in 1 of those cases. In one its lowest site was 1.6 eV (20%) higher.", "In 15 random cases on flat metals, two more layers with a finer k-mesh and more vacuum changed barriers by a mean of 0.01 eV (2% of their mean size) and at most 0.03 eV, and adsorption energies by a mean of 0.04 eV (1% or less of their mean size) and at most 0.14 eV. In 1 case the larger cell gave no barrier. In one more the two cells' lowest sites were unlike structures, 2.8 eV apart.", "In 11 random cases on flat metals, a wider cell changed barriers by a mean of 0.01 eV (3% of their mean size) and at most 0.07 eV, and adsorption energies by a mean of 0.04 eV (1% of their mean size) and at most 0.11 eV. In one more the two cells' lowest sites were unlike structures, 1.1 eV apart."], "meanings": "An adsorption energy is from the clean slab and the free atom, and is negative where the atom binds. A barrier for hopping is the highest saddle on the lowest route that was found from the adatom's lowest site to a copy of it, less that site's energy. A structure counts as rearranged, and not as a site, if an atom of the slab has left its place, or if the adatom lies over 2 Å below where it would touch the slab from above (by covalent radii). In an exchange the adatom takes a surface atom's place, and that atom becomes the adatom. Its barrier also counts from the lowest site.", "doubts": ["Some of these results are doubtful; see the notes after them."], "energies_eV": {"barrier for hopping, in the easiest direction": {"r²SCAN+rVV10": 0.286, "PBEsol": 0.341, "RPBE": 0.235}, "barrier for exchange with a surface atom": {"r²SCAN+rVV10": 0.866, "PBEsol": 0.881, "RPBE": 0.485}, "adsorption energy": {"r²SCAN+rVV10": -2.909, "PBEsol": -3.112, "RPBE": -2.137}, "energy after an exchange, from the adatom's lowest site": {"r²SCAN+rVV10": -1.31}}, "agreement_between_methods": ["The barrier for hopping spans 0.106 eV among these 3 methods, or 37% of their mean size.", "The adsorption energy spans 0.975 eV among these 3 methods, or 36% of their mean size.", "Of the easiest hop and exchange, the easiest hop is lower in r²SCAN+rVV10, PBEsol and RPBE.", "They agree on the sign of each energy that more than one of them gives."], "rates_per_second": {"about": "At 25, 100, 250 and 400 °C, for crossing one copy of that saddle from the site that its barrier counts from, by transition-state theory with no tunnelling or recrossing. Every method takes r²SCAN+rVV10's prefactors, which treat the adatom alone, on a held slab, as a quantum harmonic oscillator. The prefactors haven't been checked against measurements, and an error of 0.1 eV in a barrier changes a rate 49-fold at 25 °C and 5.6-fold at 400 °C.", "hopping, in the easiest direction": {"prefactor": "2.5e12, 2.5e12, 2.5e12, 2.5e12 (from vibrations of 2.4, 3.7 and 5.0 THz at the site, and 3.4 and 5.4 THz across the saddle)", "r²SCAN+rVV10": "3.7e7, 3.4e8, 4.4e9, 1.8e10", "PBEsol": "4.3e6, 6.2e7, 1.3e9, 7.0e9", "RPBE": "2.7e8, 1.7e9, 1.4e10, 4.3e10", "fastest_over_slowest": "62, 27, 10, 6.2"}, "exchange with a surface atom": {"prefactor": "2.5e12, 2.5e12, 2.5e12, 2.5e12 (assumed to be that for hopping in the easiest direction, so these rates may be tenfold off or more)", "r²SCAN+rVV10": "5.7e-3, 5.0e0, 1.1e4, 8.2e5", "PBEsol": "3.2e-3, 3.1e0, 8.1e3, 6.3e5", "RPBE": "1.6e4, 7.0e5, 5.3e7, 5.8e8", "fastest_over_slowest": "4.9e6, 2.2e5, 6.5e3, 9.2e2"}}, "routes_in_r²SCAN+rVV10": {"barrier for hopping, in the easiest direction": "Routes of this height span the whole plane. On the corrected potential one of them has 2 moves, of 0.4 and 2.4 Å, and advances by (0.9, -2.6) Å.", "barrier for exchange with a surface atom": "On the corrected potential the Ag atom that is pushed out ends 2.5 Å from where the adatom was, along [001]."}, "sites_and_saddles_in_r²SCAN+rVV10": {"lowest site": {"place": "0.2 Å from a long bridge (the lattice's own site)", "nearest_neighbours_A": "2 Ag at 2.55, 1 Ag at 2.72, 1 Ag at 2.73", "height_over_the_clean_slab's_outermost_atom_A": 1.82, "most_displaced_atom_of_the_slab": "Ag, by 0.34 Å", "adatom's_Bader_charge_e": 0.21, "adatom's_Hirshfeld_moment_muB": 2.19, "cell's_moment_muB": 2.24, "change_in_the_work_function_eV": -0.19, "atoms_around_the_adatom_A": "Co 0.00 0.00 0.00; Ag -1.03 -1.42 -1.85; Ag 1.00 1.44 -1.85; Ag 1.69 -1.19 -1.76; Ag -1.72 1.22 -1.74; Mo -0.18 0.12 -4.21"}, "saddle of the hop": {"energy_over_the_lowest_site_eV": 0.286, "place": "a short bridge", "nearest_neighbours_A": "2 Ag at 2.50", "height_over_the_clean_slab's_outermost_atom_A": 1.96, "most_displaced_atom_of_the_slab": "Ag, by 0.21 Å", "adatom's_Bader_charge_e": 0.19, "adatom's_Hirshfeld_moment_muB": 2.19, "cell's_moment_muB": 2.08, "change_in_the_work_function_eV": -0.25, "adatom's_rough_share_of_the_motion_along_the_path": 0.85, "atoms_around_the_adatom_A": "Co 0.00 0.00 0.00; Ag -0.55 1.32 -2.05; Ag 0.56 -1.32 -2.05; Ag -2.13 -1.19 -1.83; Ag 2.14 1.19 -1.83; Ag -3.28 1.29 -1.94; Ag 3.29 -1.30 -1.94"}, "saddle of the exchange": {"energy_over_the_lowest_site_eV": 0.866, "nearest_neighbours_A": "1 Ag at 2.52, 1 Ag at 2.54, 2 Ag at 2.58", "height_over_the_clean_slab's_outermost_atom_A": 1.56, "most_displaced_atom_of_the_slab": "Ag, by 2.04 Å, with its neighbours 1 Co at 2.52, 1 Ag at 2.73, 2 Ag at 2.74 Å", "adatom's_Bader_charge_e": 0.25, "adatom's_Hirshfeld_moment_muB": 2.18, "cell's_moment_muB": 2.35, "change_in_the_work_function_eV": -0.07, "adatom's_rough_share_of_the_motion_along_the_path": 0.38, "atoms_around_the_adatom_A": "Co 0.00 0.00 0.00; Ag -1.46 -2.05 0.12; Ag 1.13 1.60 -1.62; Ag 1.73 -1.09 -1.57; Ag -1.60 1.27 -1.57; Ag 0.05 -3.57 -1.59; Ag -3.38 -1.14 -1.59; Mo 0.12 0.15 -3.92"}, "end of the exchange": {"energy_over_the_lowest_site_eV": -1.31, "nearest_neighbours_A": "1 Mo at 2.42, 1 Mo at 2.44, 1 Ag at 2.52, 1 Ag at 2.67, 1 Ag at 2.68, 1 Mo at 2.71, 1 Ag at 2.72, 1 Ag at 2.73", "height_over_the_clean_slab's_outermost_atom_A": -0.58, "most_displaced_atom_of_the_slab": "Ag, by 2.00 Å, with its neighbours 1 Co at 2.52, 1 Ag at 2.83, 1 Ag at 2.84, 1 Ag at 2.85 Å", "place": "in the place of the atom that it pushed out", "adatom's_Bader_charge_e": -0.11, "adatom's_Hirshfeld_moment_muB": 1.66, "cell's_moment_muB": 1.81, "change_in_the_work_function_eV": -0.16, "atoms_around_the_adatom_A": "Co 0.00 0.00 0.00; Mo 0.77 1.41 -1.80; Mo -1.08 -1.21 -1.82; Ag -0.51 -0.76 2.34; Ag -0.85 2.46 0.62; Ag 2.61 -0.02 0.63; Mo 1.65 -1.17 -1.80; Ag -2.64 -0.02 0.62; Ag 0.90 -2.50 0.61; Mo -1.96 1.38 -1.79; Ag -1.82 -2.60 0.62; Ag 1.86 2.59 0.59; Mo -0.15 0.10 -3.97; Mo 3.48 1.37 -1.78; Mo -0.15 -3.75 -1.79"}}, "clean_surface": {"work_function_eV": {"r²SCAN+rVV10": 4.49, "PBEsol": 4.59, "RPBE": 4.25}, "top_layer's_d_band_centre_from_the_Fermi_level_eV": {"r²SCAN+rVV10": {"Ag": -4.49}}}, "free_atom": {"moment_muB": {"r²SCAN+rVV10": 3.0, "PBEsol": 3.0, "RPBE": 3.0}}, "notes_on_the_results": {"doubts": ["The clean slab takes another structure in PBEsol than in r²SCAN+rVV10, so their values are for unlike surfaces."]}, "run_times": ["r²SCAN+rVV10 relaxation of a bulk metal in the DFT code (1 atoms): 9 s on 8 vCPUs (AMD EPYC).", "r²SCAN+rVV10 relaxation of a clean slab (64 atoms): 402 s on 16 vCPUs (AMD EPYC).", "search for sites and paths on the learned potential PET-OMat-S v1.0.0 (65 atoms): 163 s on 8 vCPUs (AMD EPYC).", "r²SCAN+rVV10 single points that steer the search in the DFT code, 6 runs (65 atoms): 440 to 1,285 s each on 16 vCPUs (AMD EPYC, Intel Xeon, Intel Xeon 6975P-C).", "search for sites and paths on the learned potential PET-OMat-S v1.0.0, corrected to the DFT points so far, 3 runs (65 atoms): 261 to 440 s each on 8 vCPUs (AMD EPYC).", "r²SCAN+rVV10 points that settle a minimum, and its search for lower states, in the DFT code, 2 runs (65 atoms): 1,300 to 2,255 s each on 16 vCPUs (Intel Xeon).", "r²SCAN+rVV10 points that settle a saddle, and its search for lower states, in the DFT code, 2 runs (65 atoms): 2,298 to 2,858 s each on 16 vCPUs (Intel Xeon, Intel Xeon 6975P-C).", "r²SCAN+rVV10 single point of a clean slab, with the search for lower states, in the DFT code (64 atoms): 1,019 s on 16 vCPUs (AMD EPYC 9755).", "r²SCAN+rVV10 states of a free atom in the DFT code (1 atoms): 152 s on 8 vCPUs (AMD EPYC).", "r²SCAN+rVV10 single points for the adatom's vibrations in the DFT code, 2 runs (65 atoms): 1,678 to 1,998 s each on 16 vCPUs (AMD EPYC, Intel Xeon).", "PBEsol relaxation of a bulk metal in the DFT code (1 atoms): 7 s on 8 vCPUs (AMD EPYC).", "PBEsol relaxation of a clean slab, 2 runs (64 atoms): 22 to 222 s each on 16 vCPUs (AMD EPYC).", "PBEsol single point of a clean slab, with the search for lower states, in the DFT code (64 atoms): 315 s on 16 vCPUs (AMD EPYC).", "PBEsol states of a free atom in the DFT code (1 atoms): 26 s on 8 vCPUs (AMD EPYC).", "PBEsol points that settle a minimum, and its search for lower states, in the DFT code (65 atoms): 733 s on 16 vCPUs (AMD EPYC).", "PBEsol points that settle a saddle, and its search for lower states, in the DFT code, 2 runs (65 atoms): 1,163 to 1,269 s each on 16 vCPUs (AMD EPYC, Intel Xeon).", "RPBE relaxation of a bulk metal in the DFT code (1 atoms): 7 s on 8 vCPUs (AMD EPYC).", "RPBE relaxation of a clean slab, 2 runs (64 atoms): 25 to 215 s each on 16 vCPUs (AMD EPYC).", "RPBE single point of a clean slab, with the search for lower states, in the DFT code (64 atoms): 284 s on 16 vCPUs (AMD EPYC).", "RPBE states of a free atom in the DFT code (1 atoms): 30 s on 8 vCPUs (AMD EPYC).", "RPBE points that settle a minimum, and its search for lower states, in the DFT code (65 atoms): 1,663 s on 16 vCPUs (Intel Xeon).", "RPBE points that settle a saddle, and its search for lower states, in the DFT code, 2 runs (65 atoms): 977 to 1,055 s each on 16 vCPUs (Intel Xeon, Intel Xeon 6975P-C)."]}